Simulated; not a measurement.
{"property": "binding energies and charge levels of a defect pair", "host": "anatase TiO₂", "formula": "TiO2", "space_group": "I4_1/amd", "defect": "Y on a site of Ti next to Y on a site of Ti", "symbol": "Y_Ti–Y_Ti", "method": "The defects' values and the gaps are calculated by DFT, and not measured. The main ones are the hybrid HSE06's, with r²SCAN's beside them where those were obtained. The program is the DFT code, a plane-wave PAW code, at 420 eV, with one mean-value k-point in each supercell. In every functional the cell is held at r²SCAN's lattice, and the host's sites and the distances between them are r²SCAN's. At each charge r²SCAN relaxed many starts in the small cell (sites, bonds made or broken, spins and random moves), and the best of those in the main cell. HSE06 then relaxed the best few at the charges that might be stable, with further starts where a carrier might settle on one atom. Charged cells have Kumagai and Oba's correction (Phys. Rev. B 89, 195205), by our own code, with the static permittivity. Band edges are the perfect crystal's in the same functional, a hybrid's from a coarse mesh plus r²SCAN's change to a fine one, and they aren't shifted to the measured gap. As a check of the size, r²SCAN's lowest structures were relaxed again in the large cell. There is no spin–orbit coupling, dispersion term or vibrational energy. Each run's spin is collinear and fixed. Open shells with no net spin were tried only on dangling bonds in a covalent crystal, or where some moments had turned over by themselves. Holes on separate anions were mostly tried only with parallel spins, so their net spin is undecided.", "known_error": "Against 60 measured levels of pairs, most of them in Si and none a deep one in an oxide, this method's HSE06 missed by 0.09 eV on average and by at most 0.42, so close levels or spins may be in the wrong order, and 14 of the 60 came out metastable or at or beyond a band's edge. Against 18 measured binding energies HSE06 missed by 0.21 eV on average and by at most 0.74, nearly always binding too strongly. Other functionals' values weren't checked against measurements. Levels in wide-gap oxides and nitrides are probably less sure, since they move with the share of exact exchange. The large cell moved about 95% of r²SCAN's levels and bindings by 0.09 eV or less, though it tends to move a layered host's further. Searching 61 defects again, with three times the random moves, found a lower state in HSE06 for 5 of them, by 0.2 to 0.5 eV, and at 7 of 183 stable charges.", "definitions": "The two parts are nearest neighbours of their kinds of site, and an interstitial lies beside its partner or on an atom beside it. A binding energy is the separate parts' energy less the pair's, so it's positive where they attract. At a fixed charge the parts share it in the cheapest way that their counted states allow, which may leave a hole (h⁺) or an electron (e⁻) to the crystal. At a given Fermi level each has its own stable charge, and electrons come and go at that level. A neutral defect is the lowest of its neutral state and its charged ones with their carriers given to the crystal, at the band's edge or self-trapped. Each charge has the lowest sites, shape and spin that were found for it, so a level may join states on unlike sites. Levels are thermodynamic. Stable charges, structures and unlabelled values are HSE06's. A level at or just beyond an edge is of a localised state, and may lie inside the real gap, above all where HSE06's is too narrow. Another functional's values are for the same charges, from its own valence band, and may lie outside its own gap. They're left out where no such state was obtained in it, or its lowest isn't counted. A state isn't counted if a carrier has over 30% of its weight spread on the far half of the atoms, so shallow, hydrogen-like levels are missing, and such a donor or acceptor shows as charged across the gap. Nor is one in which the host breaks down at an extreme charge, by joining its anions with more holes than the parts bring or by further atoms leaving their sites, though most that have a milder charge's shape do count, as do most pairs with v_O at +2. Such states weren't searched in full. A state's energy is its cell's less the perfect cell's, with its electrons exchanged at the valence band's top and no reservoir for its atoms. Its nearest atoms are in Å from its middle. An atom's moment is the spin in its share of the cell, which can be a neighbour's dangling bond's. A small v is a vacancy.", "notes_with_values_in_HSE06_unless_they_name_another_method": ["Some of these results are doubtful; see the notes after them."], "band_gap_eV": {"HSE06": 3.65, "r2SCAN": 2.53}, "binding_energies": {"at_fixed_charge": [{"reaction": "Y_Ti(+1) + Y_Ti(+1) → Y_Ti–Y_Ti(+2)", "binding_eV": {"HSE06": 0.04, "r2SCAN": -0.18, "r2SCAN_in_the_large_cell": -0.11}}, {"reaction": "Y_Ti(0) + Y_Ti(+1) → Y_Ti–Y_Ti(+1)", "doubt": "Undecided, since in HSE06 it would move by -0.4 eV with the rearranged states that aren't counted.", "binding_eV": {"HSE06": 0.24, "r2SCAN": -0.03, "r2SCAN_in_the_large_cell": 0.03}}, {"reaction": "Y_Ti(0) + Y_Ti(0) → Y_Ti–Y_Ti(0)", "doubt": "Undecided, since in HSE06 it would move by -0.4 eV with the rearranged states that aren't counted.", "binding_eV": {"HSE06": 0.2, "r2SCAN": -0.04, "r2SCAN_in_the_large_cell": 0.03}}, {"reaction": "Y_Ti(-1) + Y_Ti(0) → Y_Ti–Y_Ti(-1)", "binding_eV": {"HSE06": 0.05, "r2SCAN": 0.03, "r2SCAN_in_the_large_cell": 0.08}}, {"reaction": "Y_Ti(-1) + Y_Ti(-1) → Y_Ti–Y_Ti(-2)", "binding_eV": {"HSE06": -0.11, "r2SCAN": -0.13, "r2SCAN_in_the_large_cell": -0.1}}], "by_fermi_level_in_HSE06": [{"fermi_level": "the host's own trapped hole's", "reaction": "Y_Ti(+1) + Y_Ti(+1) → Y_Ti–Y_Ti(+2)", "doubt": "Undecided, since in HSE06 it would move by -1.3 eV with the rearranged states that aren't counted.", "binding_eV": {"HSE06": 0.04}}, {"fermi_level": "mid-gap", "reaction": "Y_Ti(-1) + Y_Ti(-1) → Y_Ti–Y_Ti(-2)", "binding_eV": {"HSE06": -0.11}}, {"fermi_level": "the conduction band's bottom", "reaction": "Y_Ti(-1) + Y_Ti(-1) → Y_Ti–Y_Ti(-2)", "binding_eV": {"HSE06": -0.11}}], "between_neutral_defects_in_HSE06": {"binding_eV": {"HSE06": 0.2}, "with_their_carriers_in_the_crystal": []}}, "stable_charges_in_HSE06": [2, 1, 0, -1, -2], "charge_transition_levels": [{"transition": "(+2/+1)", "above_valence_band_eV": {"HSE06": 0.66, "r2SCAN": 0.04, "r2SCAN_in_the_large_cell": 0.03}, "below_conduction_band_in_HSE06_eV": 2.99}, {"transition": "(+1/0)", "above_valence_band_eV": {"HSE06": 0.89, "r2SCAN": 0.18, "r2SCAN_in_the_large_cell": 0.18}, "below_conduction_band_in_HSE06_eV": 2.75}, {"transition": "(0/-1)", "above_valence_band_eV": {"HSE06": 1.09, "r2SCAN": 0.19, "r2SCAN_in_the_large_cell": 0.22}, "below_conduction_band_in_HSE06_eV": 2.56}, {"transition": "(-1/-2)", "above_valence_band_eV": {"HSE06": 1.11, "r2SCAN": 0.41, "r2SCAN_in_the_large_cell": 0.45}, "below_conduction_band_in_HSE06_eV": 2.54}], "parts_alone": {"Y_Ti": {"stable_charges_in_HSE06": [1, 0, -1], "charge_transition_levels": [{"transition": "(+1/0)", "above_valence_band_eV": {"HSE06": 0.85, "r2SCAN": 0.18, "r2SCAN_in_the_large_cell": 0.17}, "below_conduction_band_in_HSE06_eV": 2.79}, {"transition": "(0/-1)", "above_valence_band_eV": {"HSE06": 0.94, "r2SCAN": 0.26, "r2SCAN_in_the_large_cell": 0.27}, "below_conduction_band_in_HSE06_eV": 2.7}]}}, "states": [{"method": "HSE06", "charge": 2, "stable_for_fermi_levels_eV": [0.0, 0.66], "net_spin_μB": 2, "structure": "One Y lies on a 6-fold site of Ti, with 6 O at 2.11 to 2.27 Å. One Y lies on a 6-fold site of Ti, with 6 O at 2.13 to 2.33 Å. Those two atoms are 3.31 Å apart. Of the host's other atoms, these have drawn together: O–O from 2.46 to 1.45 Å. Of the host's other atoms, these have drawn apart: O–Ti from 1.93 to 2.67 Å. Its largest moments, in μB, are 0.90 on O and 0.86 on O.", "energy_eV": {"HSE06": -2701.288}, "of_which_Kumagai_Oba_correction_eV": 0.327, "nearest_atoms": ["Y -1.04 0.05 1.29", "Y 1.04 -0.05 -1.29", "O -3.06 -0.01 0.68", "O 0.95 -2.12 -1.81", "O -0.95 -2.03 1.73", "O 0.96 2.02 -1.82", "O 1.07 0.04 0.89", "O 3.12 -0.07 -0.64", "O -1.11 -0.03 -0.91", "O -0.92 -0.10 3.48", "O -0.94 2.23 1.92", "O 0.94 -0.06 -3.62", "O 4.85 -0.02 1.04"], "next_state_found": {"method": "HSE06", "higher_by_eV": {"HSE06": 0.14}, "net_spin_μB": 2, "structure": "One Y lies on a 6-fold site of Ti, with 6 O at 2.13 to 2.28 Å. One Y lies on a 6-fold site of Ti, with 6 O at 2.13 to 2.33 Å. Those two atoms are 3.26 Å apart. Of the host's other atoms, these have drawn together: O–O from 2.46 to 1.45 Å. Of the host's other atoms, these have drawn apart: O–Ti from 1.93 to 2.69 Å. Its largest moments, in μB, are 0.90 on O and 0.87 on O."}}, {"method": "HSE06", "charge": 1, "stable_for_fermi_levels_eV": [0.66, 0.89], "net_spin_μB": 1, "structure": "One Y lies on a 6-fold site of Ti, with 6 O at 2.13 to 2.26 Å. One Y lies 0.37 Å from a 6-fold site of Ti, with 6 O at 2.06 to 2.27 Å. Those two atoms are 4.04 Å apart. Of the host's other atoms, these have drawn together: O–O from 2.46 to 1.46 Å. Of the host's other atoms, these have drawn apart: Ti–O from 1.93 to 2.88 Å. Its largest moments, in μB, are 0.89 on O.", "energy_eV": {"HSE06": -2700.63}, "of_which_Kumagai_Oba_correction_eV": 0.174, "nearest_atoms": ["Y 0.00 2.02 -0.17", "Y 0.00 -2.02 0.17", "O 0.02 -3.88 -0.72", "O 2.03 2.00 0.48", "O 2.06 -1.66 0.56", "O -2.03 1.97 0.48", "O 0.03 4.10 -0.61", "O -2.07 -1.64 0.57", "O 0.02 2.18 -2.36", "O 0.02 -0.11 -0.93", "O -0.01 -1.22 -1.88", "O 0.01 2.02 2.10", "O 0.01 -1.67 2.40"], "next_state_found": {"method": "HSE06", "higher_by_eV": {"HSE06": 0.28}, "net_spin_μB": 3, "structure": "One Y lies on a 6-fold site of Ti, with 6 O at 2.09 to 2.36 Å. One Y lies on a 6-fold site of Ti, with 6 O at 2.11 to 2.34 Å. Those two atoms are 3.95 Å apart. Its largest moments, in μB, are 0.90 on O, 0.90 on O and 0.89 on O."}}, {"method": "HSE06", "charge": 0, "stable_for_fermi_levels_eV": [0.89, 1.09], "net_spin_μB": 0, "structure": "One Y lies on a 6-fold site of Ti, with 6 O at 2.13 to 2.27 Å. One Y lies 0.33 Å from a 6-fold site of Ti, with 6 O at 2.07 to 2.21 Å. Those two atoms are 4.02 Å apart. Of the host's other atoms, these have drawn together: O–O from 2.46 to 1.46 Å. Of the host's other atoms, these have drawn apart: Ti–O from 1.93 to 2.89 Å.", "energy_eV": {"HSE06": -2699.737}, "of_which_Kumagai_Oba_correction_eV": 0, "nearest_atoms": ["Y 0.00 2.00 -0.13", "Y 0.00 -2.00 0.13", "O 0.01 -3.90 -0.69", "O 2.03 -1.62 0.56", "O -2.04 -1.63 0.57", "O 2.03 1.99 0.52", "O -2.03 1.98 0.52", "O 0.03 4.10 -0.57", "O 0.01 -1.66 2.27", "O 0.01 -0.10 -0.96", "O 0.01 2.20 -2.32", "O -0.01 -1.20 -1.93", "O 0.01 2.02 2.14"], "next_state_found": {"method": "HSE06", "higher_by_eV": {"HSE06": 0.04}, "net_spin_μB": 0, "structure": "One Y lies on a 6-fold site of Ti, with 6 O at 2.13 to 2.28 Å. One Y lies on a 6-fold site of Ti, with 6 O at 2.12 to 2.23 Å. Those two atoms are 3.26 Å apart. Of the host's other atoms, these have drawn together: O–O from 2.46 to 1.45 Å. Of the host's other atoms, these have drawn apart: O–Ti from 1.93 to 2.68 Å."}}, {"method": "HSE06", "charge": -1, "stable_for_fermi_levels_eV": [1.09, 1.11], "net_spin_μB": 1, "structure": "One Y lies on a 6-fold site of Ti, with 6 O at 2.10 to 2.28 Å. One Y lies on a 6-fold site of Ti, with 6 O at 2.09 to 2.37 Å. Those two atoms are 3.93 Å apart. Its largest moments, in μB, are 0.90 on O.", "energy_eV": {"HSE06": -2698.648}, "of_which_Kumagai_Oba_correction_eV": -0.111, "nearest_atoms": ["Y 1.97 0.00 -0.02", "Y -1.97 0.00 0.02", "O 0.00 -0.03 0.73", "O 4.00 -0.04 0.55", "O -4.01 -0.03 0.57", "O 1.88 -2.05 -0.62", "O -1.87 -2.04 -0.61", "O -1.85 2.04 -0.60", "O 1.86 2.05 -0.62", "O 1.85 -0.01 -2.26", "O -1.86 -0.01 -2.22", "O 2.03 0.00 2.26", "O -2.00 -0.01 2.39"], "next_state_found": {"method": "HSE06", "higher_by_eV": {"HSE06": 0.19}, "net_spin_μB": 1, "structure": "One Y lies on a 6-fold site of Ti, with 6 O at 2.08 to 2.35 Å. One Y lies on a 6-fold site of Ti, with 6 O at 2.09 to 2.27 Å. Those two atoms are 3.93 Å apart. Its largest moments, in μB, are 0.89 on O."}}, {"method": "HSE06", "charge": -2, "stable_for_fermi_levels_eV": [1.11, 3.65], "net_spin_μB": 0, "structure": "One Y lies on a 6-fold site of Ti, with 6 O at 2.08 to 2.28 Å. One Y lies on a 6-fold site of Ti, with 6 O at 2.08 to 2.28 Å. Those two atoms are 3.92 Å apart.", "energy_eV": {"HSE06": -2697.54}, "of_which_Kumagai_Oba_correction_eV": -0.181, "nearest_atoms": ["Y 1.96 0.00 0.00", "Y -1.96 0.00 0.00", "O 0.00 -0.06 0.70", "O 3.98 -0.03 0.57", "O -3.98 -0.03 0.57", "O -1.84 2.05 -0.60", "O -1.87 -2.04 -0.60", "O 1.87 2.05 -0.60", "O 1.89 -2.05 -0.60", "O -1.85 -0.01 -2.24", "O 1.86 -0.01 -2.24", "O 1.98 0.00 2.28", "O -1.97 -0.01 2.28"], "next_state_found": {"method": "HSE06", "higher_by_eV": {"HSE06": 0.16}, "net_spin_μB": 0, "structure": "One Y lies on a 6-fold site of Ti, with 6 O at 2.12 to 2.22 Å. One Y lies on a 6-fold site of Ti, with 6 O at 2.12 to 2.22 Å. Those two atoms are 3.21 Å apart."}}], "search": {"charges_tried": [-4, -3, -2, -1, 0, 1, 2], "r2SCAN_relaxations_in_the_small_cell": 361, "r2SCAN_relaxations_in_the_main_cell": 36, "HSE06_relaxations": 45}, "host_crystal": {"lattice": "relaxed in r²SCAN", "primitive_cell_Å": ["-3.7778 0.0000 0.0000", "0.0000 -3.7778 0.0000", "1.8889 1.8889 4.7916"], "atoms_Å": ["Ti 0.0000 -0.9445 1.1979", "Ti -1.8889 -0.9445 3.5937", "O 0.0000 -2.8334 0.7885", "O -1.8889 0.9445 4.0031", "O 0.0000 -0.9445 3.1843", "O -1.8889 -0.9445 1.6073"], "static_permittivity_in_r2SCAN_xx_yy_zz": [57.0, 57.0, 27.0], "supercells": {"small": {"atoms": 72, "nearest_image_Å": 9.6}, "main": {"atoms": 162, "nearest_image_Å": 12.8, "matrix": [[2, -1, 2], [1, -2, -2], [4, 1, 1]], "k_point": [0.23, -0.23, -0.208]}, "large": {"atoms": 324, "nearest_image_Å": 16.5}}}, "notes_on_the_results": {"notes_with_values_in_HSE06_unless_they_name_another_method": ["Y_Ti–Y_Ti(+2) has more bonds between the host's anions than at -2, so its further holes may be held by the rearranged host as much as by the defect.", "Y_Ti–Y_Ti(+1) has more bonds between the host's anions than at -2, so its further holes may be held by the rearranged host as much as by the defect.", "Y_Ti–Y_Ti(+1) has a state in which atoms of the host have joined or left their sites to take the further holes, which isn't counted. It would lie under the less positive charges for a Fermi level below 1.07 eV. The state that is given lies 0.17 eV above it.", "Y_Ti–Y_Ti(+2) has a state in which atoms of the host have joined or left their sites to take the further holes, which isn't counted. It would lie under the less positive charges for a Fermi level below 1.13 eV. The state that is given lies 0.77 eV above it.", "Y_Ti(+1) has a state in which atoms of the host have joined or left their sites to take the further holes, which isn't counted. It would lie under the less positive charges for a Fermi level below 1.15 eV. The state that is given lies 0.50 eV above it.", "Y_Ti(+2) has a state in which atoms of the host have joined or left their sites to take the further holes, which isn't counted. It would lie under the less positive charges for a Fermi level below 1.11 eV.", "In HSE06 the host traps a hole by itself, 0.51 eV from the band's edge, so a further one that a defect holds no more than 0.05 eV deeper isn't counted."]}, "run_times": ["search of many r²SCAN relaxations, four at a time, in the small cell, 8 runs (72 atoms): 492 to 1,822 s each on 16 vCPUs (AMD EPYC).", "r²SCAN relaxation, in the main cell, 37 runs: 55 to 486 s each on 8 vCPUs (AMD EPYC, Intel Xeon).", "HSE06 band edges, in the primitive cell (6 atoms): 9 s on 32 vCPUs (AMD EPYC).", "r²SCAN band edges, in the primitive cell, 2 runs (6 atoms): 6 to 23 s each on 32 vCPUs (AMD EPYC).", "HSE06 relaxation, in the main cell, 46 runs: 6 to 33 s each on one H100.", "r²SCAN relaxation, in the large cell, 6 runs: 5 to 15 s each on one H100."]}